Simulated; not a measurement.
{"formula": "NaRa4B3N6", "space_group": "Im-3m", "property": "effective masses", "method": {"name": "r²SCAN without spin–orbit coupling or phonons, as the bare bands' conductivity masses, averaged over each edge's carriers at 300 K", "program": "The DFT code and BoltzTraP2 26.3.1", "known_error": "In our tests against HSE06 with spin–orbit coupling, r²SCAN's mean masses were 8% off for the electrons of 12 semiconductors and 13% off for the holes of nine, which were mostly too light."}, "notes": ["The distance to the next band is the least at one k-point, among the states within 0.1 eV of the edge.", "Spin–orbit coupling on its heavy atoms can change the masses markedly.", "The remaining notes are on the crystal's structure and ground state.", "Nearly all the compounds of Ra from which the hull is built are copies of like elements' compounds, so a missing competing phase is likelier than usual.", "The gap in r²SCAN is typically 20 to 30% too narrow, by our tests.", "With spin–orbit coupling a gap in r²SCAN is usually too narrow, so it needn't be nearer the real one than the gap without."], "structure": {"cell": {"a": 8.112}, "sites": [["Na", "2a", 0, 0, 0], ["Ra", "8c", 0.25, 0.25, 0.25], ["B", "6b", 0, 0.5, 0.5], ["N", "12e", 0.3335, 0, 0]], "relaxed_in": "r²SCAN", "starting_structure": "a calculated one, made by putting other elements into a structure from the Materials Project or the Crystallography Open Database, with its cell estimated from like compounds, by learned potentials and a fit to DFT's volumes"}, "values": {"electron_mass_mₑ": 0.32, "electron_density_of_states_mass_mₑ": 0.31, "effective_density_of_conduction_states_at_300_K_per_cm3": 4.4e+18, "conduction_bottom_at": "Γ", "distance_to_the_next_conduction_band_eV": 0.62, "hole_mass_mₑ": 1.1, "hole_density_of_states_mass_mₑ": 2.2, "effective_density_of_valence_states_at_300_K_per_cm3": 8.1e+19, "valence_top_at": "H", "distance_to_the_next_valence_band_eV": 0.0}, "ground_state": {"method": "r²SCAN", "program": "dft", "energy_above_hull_meV_per_atom": 0, "magnetic_order": "none"}, "notes_on_the_results": {"notes": ["Three bands meet at the valence top, to within 5 meV."]}, "run_times": {"this_property": ["r²SCAN single point with band energies, 2 runs (14 atoms, 32 k-points): 10 s (bands at 24 k-points) and 11 s (bands at 16 k-points) on 4 vCPUs (AMD EPYC).", "r²SCAN single point with band energies, 4 runs (14 atoms, 32 k-points): from 8 s (bands at 89 k-points) to 26 s (bands at 320 k-points) on 16 vCPUs (AMD EPYC), summing to 72 s.", "BoltzTraP2, band interpolation and Boltzmann transport (14 atoms, 7 bands, 269 irreducible k-points): 7 s on 4 vCPUs (AMD EPYC).", "Together these used 21 vCPU-minutes."]}}